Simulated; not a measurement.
{"formula": "In2CrVO6", "space_group": "R3", "property": "shifts of the vibrations at Γ with pressure", "method": {"name": "harmonic modes at Γ, from force constants by displacements in r²SCAN+U, in cells with 2% less and more volume, with the shape and atoms relaxed, in the same magnetic order", "program": "The DFT code, with our own scripts for the modes and their slopes", "known_error": "We haven't tested a magnet's slopes against measurement, but in 14 insulators without moments, half of 62 measured slopes, all under 10 cm⁻¹ per GPa, were met within 0.4."}, "notes": ["A Grüneisen parameter is −d ln ν/d ln V, and a slope is that times the frequency over the bulk modulus, both at zero pressure and 0 K.", "In our tests, two codes' Grüneisen parameters differed by up to 0.15 for lines above 170 cm⁻¹, and mostly by up to 0.4 for those from 90 to 150, and none under 90 was compared. For a line near 90 cm⁻¹ that pressure softens fast, they were −5.9 and −4.4.", "Polar modes are taken at their transverse frequencies.", "The remaining notes are on the crystal's structure and ground state.", "In our tests on oxides, the gap in r²SCAN with a U missed measured ones by 0.5 eV on average, and was about as often too wide as too narrow.", "r²SCAN+U can choose the wrong magnetic order, or give one to a crystal that really has none."], "caution": "The crystal's structure or ground state is in some doubt; see the notes after the results.", "values": {"highest_mode_slope_cm-1_per_GPa": 5.4, "highest_mode_gruneisen_parameter": 1.59, "least_gruneisen_parameter_of_modes_from_50_cm-1": 0.29, "modes": [{"frequency_cm-1": 144, "symmetry": "A", "allowed_in": "Raman and infrared", "gruneisen_parameter": 0.8, "slope_cm-1_per_GPa": 0.6, "kinetic_energy_and_motion": "In 89%"}, {"frequency_cm-1": 177, "symmetry": "E", "allowed_in": "Raman and infrared", "gruneisen_parameter": 1.03, "slope_cm-1_per_GPa": 1.0, "kinetic_energy_and_motion": "In 92%"}, {"frequency_cm-1": 193, "symmetry": "A", "allowed_in": "Raman and infrared", "gruneisen_parameter": 0.29, "slope_cm-1_per_GPa": 0.3, "kinetic_energy_and_motion": "In 45%, O 25%, Cr 16%"}, {"frequency_cm-1": 234, "symmetry": "E", "allowed_in": "Raman and infrared", "gruneisen_parameter": 0.68, "slope_cm-1_per_GPa": 0.8, "kinetic_energy_and_motion": "In 39%, O 26%, V 18%"}, {"frequency_cm-1": 265, "symmetry": "E", "allowed_in": "Raman and infrared", "gruneisen_parameter": 0.34, "slope_cm-1_per_GPa": 0.5, "kinetic_energy_and_motion": "O 84%"}, {"frequency_cm-1": 314, "symmetry": "E", "allowed_in": "Raman and infrared", "gruneisen_parameter": 0.68, "slope_cm-1_per_GPa": 1.1, "kinetic_energy_and_motion": "O 68%, V 23%"}, {"frequency_cm-1": 324, "symmetry": "A", "allowed_in": "Raman and infrared", "gruneisen_parameter": 1.11, "slope_cm-1_per_GPa": 1.9, "kinetic_energy_and_motion": "V 52%, O 44%"}, {"frequency_cm-1": 346, "symmetry": "E", "allowed_in": "Raman and infrared", "gruneisen_parameter": 1.56, "slope_cm-1_per_GPa": 2.8, "kinetic_energy_and_motion": "Cr 40%, O 32%, V 23%"}, {"frequency_cm-1": 364, "symmetry": "A", "allowed_in": "Raman and infrared", "gruneisen_parameter": 0.96, "slope_cm-1_per_GPa": 1.8, "kinetic_energy_and_motion": "Cr 61%, O 20%"}, {"frequency_cm-1": 411, "symmetry": "A", "allowed_in": "Raman and infrared", "gruneisen_parameter": 0.8, "slope_cm-1_per_GPa": 1.7, "kinetic_energy_and_motion": "O 99%"}, {"frequency_cm-1": 414, "symmetry": "E", "allowed_in": "Raman and infrared", "gruneisen_parameter": 2.35, "slope_cm-1_per_GPa": 5.1, "kinetic_energy_and_motion": "O 93%"}, {"frequency_cm-1": 464, "symmetry": "E", "allowed_in": "Raman and infrared", "gruneisen_parameter": 2.39, "slope_cm-1_per_GPa": 5.8, "kinetic_energy_and_motion": "O 77%, Cr 16%; stretches V–O and Cr–O"}, {"frequency_cm-1": 488, "symmetry": "A", "allowed_in": "Raman and infrared", "gruneisen_parameter": 2.02, "slope_cm-1_per_GPa": 5.2, "kinetic_energy_and_motion": "O 94%"}, {"frequency_cm-1": 504, "symmetry": "A", "allowed_in": "Raman and infrared", "gruneisen_parameter": 1.62, "slope_cm-1_per_GPa": 4.3, "kinetic_energy_and_motion": "O 96%"}, {"frequency_cm-1": 514, "symmetry": "E", "allowed_in": "Raman and infrared", "gruneisen_parameter": 1.56, "slope_cm-1_per_GPa": 4.2, "kinetic_energy_and_motion": "O 95%"}, {"frequency_cm-1": 572, "symmetry": "A", "allowed_in": "Raman and infrared", "gruneisen_parameter": 1.16, "slope_cm-1_per_GPa": 3.5, "kinetic_energy_and_motion": "O 100%"}, {"frequency_cm-1": 587, "symmetry": "E", "allowed_in": "Raman and infrared", "gruneisen_parameter": 1.6, "slope_cm-1_per_GPa": 4.9, "kinetic_energy_and_motion": "O 97%"}, {"frequency_cm-1": 644, "symmetry": "A", "allowed_in": "Raman and infrared", "gruneisen_parameter": 1.59, "slope_cm-1_per_GPa": 5.4, "kinetic_energy_and_motion": "O 100%; stretches V–O and Cr–O"}], "bulk_modulus_GPa": 191, "percent_change_of_axes_for_1_percent_of_volume": {"a": 0.24, "c": 0.51}}, "structure": {"cell": {"a": 5.28, "c": 13.884}, "sites": [["In", "3a", 0, 0, 0], ["In", "3a", 0, 0, 0.499], ["Cr", "3a", 0, 0, 0.7122], ["V", "3a", 0, 0, 0.2145], ["O", "9b", 0.0534, 0.7042, 0.7842], ["O", "9b", 0.0547, 0.3533, 0.2852]], "relaxed_in": "r²SCAN+U (U = 1 eV on Cr and 1 eV on V)", "starting_structure": "a calculated one from the Alexandria database"}, "ground_state": {"method": "r²SCAN+U", "program": "dft", "energy_above_hull_meV_per_atom": 46, "magnetic_order": "ferromagnetic", "kind_of_order_is_decided_in_this_method": false}, "notes_on_the_results": {"notes": ["A separate calculation of its harmonic spectrum, by frozen waves, found no imaginary mode at its own wavevectors.", "The remaining notes are on the crystal's structure and ground state.", "The magnetic order is undecided, since the lowest states are too close to rank with confidence.", "The gap depends on the order: in r²SCAN+U and on the same k-points, another state, with opposed spins and no net moment, has a gap that is 0.05 eV wider."]}, "run_times": {"this_property": ["r²SCAN+U relaxation in a fixed cell, 5 runs (10 atoms, 7×7×7 k-mesh, spin-polarised): from 8 s (1 step) to 25 s (5 steps) on 16 vCPUs (AMD EPYC), summing to 90 s.", "r²SCAN+U finite-difference Γ-point phonons with their ground state, 3 runs (10 atoms, 5×5×5 k-mesh, spin-polarised): 3.0 to 4.1 min each on 16 vCPUs (Intel Xeon), summing to 11 min.", "Together these used 3.3 vCPU-hours."]}}